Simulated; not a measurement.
{"material": "amorphous Sn₃₁In₃₀Ga₂₂W₁₇ oxide", "nominal_atomic_percent": {"Ga": 7.56, "In": 10.31, "O": 65.64, "Sn": 10.65, "W": 5.84}, "how_its_cells_were_made": "The learned potential PET-MAD-S 1.6 cooled 6 melts of about 102 atoms (starting temperature 3600 to 4100 K) at 79 to 89 K/ps, with its pressure corrected to DFT's, to 45% of their starting temperature, and then to 300 K in a few ps. VASP, in r²SCAN+rVV10 without spin, then relaxed each glass's atoms and volume at 0 K. Springs kept the hot anions from pairing. So fast a quench leaves more disorder than a real glass has, and the composition may really crystallise or unmix.", "cell": "Number 3 of 6. One cell's values scatter about the glass's.", "atoms_in_the_cell": {"Ga": 8, "In": 10, "O": 65, "Sn": 10, "W": 6}, "structure": {"method": "A learned potential's quench, last relaxed in r²SCAN+rVV10 by our DFT code.", "cubic_cell_side_angstrom": 10.83, "positions_angstrom": {"Ga": [[5.91, 9.23, 2.66], [10.22, 0.77, 9.11], [10.44, 4.24, 8.37], [6.22, 8.14, 10.32], [5.39, 5.39, 5.97], [2.87, 7.45, 5.55], [3.24, 10.12, 4.19], [9.53, 5.44, 1.52]], "In": [[5.55, 8.65, 5.82], [2.52, 4.57, 7.23], [1.03, 1.46, 4.15], [1.22, 7.33, 2.77], [0.2, 4.67, 4.58], [6.6, 3.88, 2.11], [2.96, 7.75, 9.12], [1.35, 0.25, 0.94], [7.7, 6.48, 4.16], [10.63, 7.06, 6.26]], "O": [[10.08, 8.38, 3.34], [4.8, 0.75, 7.79], [6.51, 10.64, 9.67], [9.09, 0.99, 10.83], [4.6, 6.92, 5.13], [1.77, 3.36, 4.29], [9.32, 7.15, 7.79], [7.05, 7.63, 8.78], [6.8, 9.76, 6.95], [0.42, 4.77, 6.79], [8.12, 2.98, 3.4], [8.8, 0.1, 8.03], [5.77, 5.02, 7.87], [0.95, 4.57, 0.81], [0.73, 0.73, 7.63], [2.87, 2.99, 1.67], [6.88, 2.53, 8.75], [0.83, 7.75, 9.27], [9.84, 2.58, 8.92], [5.52, 6.56, 0.12], [2.31, 0.41, 5.49], [5.04, 9.91, 4.21], [9.33, 3.67, 0.95], [6.74, 4.45, 4.85], [7.84, 5.66, 2.28], [1.27, 4.51, 9.14], [8.35, 4.16, 6.87], [3.43, 9.12, 6.33], [5.02, 5.16, 2.48], [1.5, 2.02, 10.48], [1.35, 6.51, 5.03], [4.64, 7.94, 2.21], [6.89, 6.76, 6.17], [10.75, 5.71, 2.82], [2.77, 7.15, 0.33], [0.18, 1.45, 2.25], [5.68, 0.03, 1.79], [7.31, 8.62, 3.83], [2.63, 10.0, 8.69], [9.96, 6.9, 0.46], [7.27, 2.05, 1.11], [9.05, 8.89, 5.79], [10.29, 0.05, 4.53], [2.88, 6.64, 7.39], [2.75, 5.83, 2.6], [4.75, 1.91, 10.56], [9.37, 5.85, 5.11], [9.92, 2.84, 5.1], [2.65, 0.52, 2.9], [3.76, 4.71, 10.76], [9.04, 9.0, 9.86], [5.01, 2.62, 3.1], [6.63, 4.24, 10.72], [0.32, 10.33, 10.11], [0.75, 8.94, 6.78], [8.9, 4.94, 9.25], [4.66, 8.83, 9.61], [3.45, 3.31, 8.56], [8.47, 10.77, 2.6], [3.88, 4.39, 5.49], [7.03, 8.87, 0.98], [0.75, 8.91, 1.26], [2.33, 8.57, 4.0], [7.36, 1.71, 5.96], [3.33, 10.74, 0.48]], "Sn": [[7.65, 5.87, 7.92], [8.4, 8.94, 7.86], [3.5, 4.03, 3.42], [8.24, 3.13, 10.14], [9.13, 1.9, 2.01], [4.37, 0.05, 9.59], [4.19, 1.41, 1.68], [6.8, 0.79, 7.77], [5.17, 3.65, 9.46], [7.37, 0.01, 0.63]], "W": [[1.85, 10.29, 7.06], [8.13, 3.21, 5.36], [4.16, 6.47, 1.31], [9.12, 9.61, 4.08], [2.09, 3.73, 10.69], [10.63, 8.4, 10.54]]}}, "density": {"method": "The volume that VASP's r²SCAN+rVV10 gave after the learned potential's quench.", "known_error": "It was 4% from the measured density (root mean square) in 45 oxide glasses and dense films.", "g_per_cm3": 6.58}, "thermal_conductivity": {"method": "Calculated by the harmonic theory of Allen and Feldman, in r²SCAN+rVV10 without spin, by our plane-wave PAW DFT code. That relaxed the cell's atoms again at its volume, to 0.003 eV/Å, and found its force constants by perturbation theory, at 500 eV and Γ. They were interpolated to 4×4×4 wavevectors, with the long-ranged forces of the Born charges. A mode's diffusivity sums its couplings to the others by the heat flux, and we gave that sum's delta function a Gaussian's standard deviation of 1.1 meV, which is four spacings of the lower half of the modes. The modes have Bose–Einstein statistics, and the structure is frozen at every temperature. Anharmonicity, the long free paths of sound waves, any electrons' heat and a film's interfaces are left out.", "known_error": "It usually reads low, and it failed its check on films. For about 55 bulk oxide glasses at room temperature, it gave a median 0.8 of the measured value, and 0.65 to 1.1 for eight in ten. About a quarter of those were measured as diffusivities, which we multiplied by our own heat capacities. For 19 oxide and nitride films the median was 0.8 too, but that range was 0.5 to 1.6, and it predicted the changes between one laboratory's films no better than assuming none. In–Zn and In–Ga–Zn oxides read 0.45 to 0.75, and no oxide of Hf or Zr could be checked. Other temperatures are nearly unchecked, and the cold values can be much lower still, as Si₃N₄'s was at 100 K.", "at_300_k_w_per_m_k": 0.724, "along_x_y_and_z_at_300_k_w_per_m_k": [0.74, 0.696, 0.736], "by_temperature_w_per_m_k": {"100 K": 0.4, "150 K": 0.528, "200 K": 0.617, "250 K": 0.68, "300 K": 0.724, "400 K": 0.781, "500 K": 0.812, "600 K": 0.831}}, "dielectric_response": {"method": "Perturbation theory in r²SCAN+rVV10 by our DFT code, on a shifted 2×2×2 mesh, with the ions' part from the harmonic modes at Γ. One soft mode can dominate that part in a cell.", "known_error": "These weren't themselves checked against measurements. In 356 oxide cells both constants were a median 2% above those of a method in VASP, whose static constant erred by about 25% against measured oxides. That one was 1.6 to 1.8 times too high for five of nine films with much La or Zr, and only 0.4 to 0.6 of the four highest measured constants, those of Nb₂O₅, SrTa₂O₆, LaLuO₃ and a bismuth borate.", "electronic_dielectric_constant": 4.13, "static_dielectric_constant": 16.6, "mean_born_charges_e": {"Ga": 3.23, "In": 3.44, "O": -2.08, "Sn": 4.19, "W": 5.52}}, "run_times": ["r²SCAN+rVV10 relaxation, perturbation theory with a field and Allen–Feldman sums in our DFT code (99 atoms): 645 s on 16 vCPUs (AMD EPYC)."]}